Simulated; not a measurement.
{"formula": "LaAg8Al4", "space_group": "I4/mmm", "property": "surface energy and work function", "of": {"face": "(1 0 1)", "terminations": ["half a plane of Ag, with Ag at 0.31 Å and Ag2Al2 at 1.03 Å beneath it as cut", "half a plane of Ag, with LaAg2Al2 at 1.30 Å beneath it as cut"]}, "method": {"name": "r²SCAN on a slab", "program": "dft", "known_error": "In our r²SCAN tests, work functions were 0.2 eV too low on average and up to 0.7 (37 faces of 16 crystals), and five elements' mean surface energies within 21% of measurement; compounds' are untested."}, "notes": ["The surface stress is rough: in our test on one face of a metal, it went from 0.8 to 1.9 N/m with the mesh and the thickness.", "The cut leaves half of one plane on each side, and a face that ends in a whole plane can have very different values.", "The cut breaks 19.8 Ag–Ag (2.92 to 3.37 Å), 15.8 Ag–Al (2.71 to 2.85 Å), 9.9 La–Ag (3.24 to 3.38 Å), 4.0 Al–Al (2.68 Å) and 4.0 La–Al (3.57 Å) bonds per nm², for the two new faces together.", "The slab's two sides differ, so its energy and stress are their means, and any pair of numbers is in the order of the terminations.", "The slab is bare and stoichiometric. A learned potential (PET-OMat) chose its cut and starting positions, from which r²SCAN relaxed it, with its middle held. A reconstruction may have been missed, and no other thickness was tried."], "values": {"mean_surface_energy_J_per_m2": 1.11, "work_function_eV": [4.35, 3.79], "mean_tensile_surface_stress_averaged_over_directions_N_per_m": 0.9, "outer_atoms_move_out_from_slab_middle_A": [{"Ag": -0.26}, {"Ag": -0.29}]}, "structure": {"cell": {"a": 9.363, "c": 5.366}, "sites": [["La", "2a", 0, 0, 0], ["Ag", "8i", 0.3465, 0, 0], ["Ag", "8j", 0.2796, 0.5, 0], ["Al", "8f", 0.25, 0.25, 0.25]], "relaxed_in": "r²SCAN", "starting_structure": "a calculated one from the Open Quantum Materials Database", "slab": {"atoms": 78, "thickness_A": 14.0, "surface_cell": {"a": 7.14, "b": 14.29, "gamma": 98.1}}}, "ground_state": {"method": "r²SCAN", "program": "dft", "energy_above_hull_meV_per_atom": 0, "magnetic_order": "none"}, "notes_on_the_results": {"notes": ["Another cut of this face gives 1.1 J/m², as the mean of its two sides."]}, "run_times": {"this_property": ["The learned potential PET-OMat, first guess at the structure, which DFT may not use (13 atoms): 8 s on 4 vCPUs (AMD EPYC).", "The learned potential PET-OMat, screening and relaxations of candidate slabs, 3 runs (at most 112 atoms): from 58 s (1 face) to 4.0 min (12 faces) on 16 vCPUs, summing to 6.1 min.", "r²SCAN relaxation in a fixed cell, 2 runs (cell with vacuum): 39 s (39 atoms, 28 k-points, 5 steps) and 4.0 min (78 atoms, 16 k-points, 6 steps) on 16 vCPUs (AMD EPYC).", "r²SCAN relaxation in a fixed cell (39 atoms, 36 k-points, cell with vacuum, 4 steps): 5 s on one H100 GPU.", "r²SCAN single point (39 atoms, 66 k-points, cell with vacuum): 4 s on one H100 GPU.", "r²SCAN single point, 2 runs (13 atoms): 2.6 min (924 k-points) and 3.3 min (896 k-points) on 4 vCPUs (Intel Xeon).", "r²SCAN single point, 4 runs: from 36 s (13 atoms, 1,210 k-points) to 3.1 min (26 atoms, 504 k-points) on 16 vCPUs, summing to 7.9 min.", "r²SCAN relaxation in a fixed cell, 4 runs (cell with vacuum): from 27 s (26 atoms, 49 k-points, 5 steps) to 2.2 min (78 atoms, 18 k-points, 4 steps) on 16 vCPUs (AMD EPYC), summing to 3.7 min.", "r²SCAN single point, 6 runs: from 54 s (26 atoms, 121 k-points, cell with vacuum) to 5.3 min (78 atoms, 32 k-points, cell with vacuum) on 16 vCPUs, summing to 13 min.", "Together these used 9.9 vCPU-hours and 10 s of an H100.", "These runs were for 7 cuts of its faces together."]}}